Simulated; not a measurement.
{"material": "amorphous Zr₀.₆Si₀.₄O₂ on InGaAs₂", "family": "amorphous insulators on silicon, germanium and other cubic channels", "design": {"channel": "InGaAs2", "host": "Zr", "guest": "Si", "share": 0.4, "nitrogen": 0}, "what": "one cell of amorphous Zr₀.₆Si₀.₄O₂", "formula": "Zr21O70Si14", "method": "Quenched from the melt with the learned potential PET-MAD, which also gave the vibrations, and relaxed with its cell in r²SCAN (our DFT code). The gap with vibrations is from one snapshot, so its difference from the gap at rest is noisy. A gap is at Γ. It passes over one filled level for every 20 anions, and up to as many empty ones that are spread over fewer than ten atoms. The optical permittivity is from r²SCAN in VASP.", "check_against_measurements": {"summary": "This method failed its check, against internal photoemission from one group on 12 channels and photoemission from seven groups on silicon. Between channels, a change in the insulator's conduction edge over the channel's valence edge was 0.68 eV off (root mean square), where 0.5 was allowed and predicting no change gives 0.70. A change of insulator was 0.69 eV off for electrons, against 0.64, and 0.87 for holes, against 0.92. Without silica, both were about twice as far off as predicting no change. Against internal photoemission, the conduction edges of insulators other than silica lay 0.5 eV too low on silicon, on average, and 0.5 eV too high on germanium. Barriers for holes were 0.7 eV too high on average, and Al₂O₃'s and HfO₂'s on silicon 0.9 to 2.3 eV too high. Nine of the alloy channels weren't compared, SiGe among them. The channel's gap, which the barrier for electrons subtracts, is unchecked, as are the density, the permittivity and the bonds.", "properties": {}}, "caveats": ["By our own rule, a cell is partly crystallised if its cations' strongest Bragg peak is over half a perfect crystal's. Glassy ones have 0.15 to 0.4 of it, and some lie between.", "The hybrid's gaps of these glasses can miss those of real films by about 2 eV either way. Silica's is 9.9 eV against a measured 8.9 (Afanas'ev and Stesmans, 2000)."], "quench_ps": 13.8, "partly_crystallised": false, "density_g_cm3": 4.023, "optical_permittivity_zz": 3.451, "gap_ev": {"r2scan": 4.553, "hse06": 5.67, "dielectric_dependent_pbe0": 6.829, "dielectric_dependent_pbe0_with_vibrations": 6.697}, "cations": {"Si": {"anions_around": 4.0, "median_bond_angstrom": 1.629}, "Zr": {"anions_around": 6.048, "median_bond_angstrom": 2.118}}, "largest_force_left_ev_angstrom": 0.024, "structure_from_learned_potential": {"lattice_angstrom": [[11.231, 0.0, 0.0], [0.0, 11.231, 0.0], [0.0, 0.0, 11.231]], "sites_fractional": [["O", 0.237, 0.5855, 0.1775], ["O", 0.9871, 0.6917, 0.9045], ["O", 0.3004, 0.8175, 0.4987], ["O", 0.2897, 0.0949, 0.1821], ["O", 0.4538, 0.022, 0.6182], ["O", 0.1322, 0.7989, 0.7001], ["O", 0.8963, 0.0745, 0.0542], ["Zr", 0.2235, 0.5233, 0.3506], ["Zr", 0.0292, 0.9018, 0.6072], ["O", 0.7026, 0.0078, 0.1679], ["Zr", 0.1403, 0.4384, 0.6514], ["O", 0.5296, 0.245, 0.1825], ["O", 0.1917, 0.129, 0.9241], ["Zr", 0.0847, 0.1651, 0.7576], ["Zr", 0.5566, 0.6641, 0.7969], ["O", 0.6959, 0.67, 0.1048], ["Si", 0.2282, 0.7151, 0.7657], ["O", 0.2266, 0.9065, 0.0452], ["O", 0.0878, 0.4871, 0.477], ["O", 0.4718, 0.0183, 0.3052], ["Si", 0.5947, 0.667, 0.2096], ["Si", 0.4491, 0.4104, 0.9254], ["Zr", 0.4524, 0.845, 0.5872], ["O", 0.5696, 0.3978, 0.0052], ["O", 0.0775, 0.2079, 0.1397], ["O", 0.5889, 0.8117, 0.2259], ["Zr", 0.3704, 0.247, 0.2598], ["O", 0.8773, 0.4658, 0.9619], ["O", 0.7167, 0.6408, 0.8439], ["O", 0.8069, 0.8514, 0.3454], ["Si", 0.3714, 0.9746, 0.2101], ["O", 0.8707, 0.8235, 0.6015], ["O", 0.2906, 0.3586, 0.6016], ["O", 0.9613, 0.3761, 0.2511], ["Zr", 0.5406, 0.5372, 0.4893], ["O", 0.2169, 0.5822, 0.7189], ["Si", 0.7774, 0.1015, 0.5721], ["O", 0.3717, 0.5515, 0.4382], ["O", 0.1944, 0.3423, 0.293], ["Si", 0.3628, 0.5304, 0.1381], ["O", 0.2815, 0.1681, 0.7288], ["O", 0.3948, 0.2753, 0.9038], ["O", 0.6851, 0.062, 0.4719], ["Zr", 0.761, 0.7455, 0.4937], ["Zr", 0.5804, 0.0239, 0.7635], ["Si", 0.035, 0.1524, 0.5066], ["Si", 0.3228, 0.1559, 0.8669], ["O", 0.5958, 0.8329, 0.4704], ["O", 0.3499, 0.4758, 0.0066], ["O", 0.7324, 0.5748, 0.5473], ["Zr", 0.9675, 0.7821, 0.2927], ["O", 0.1484, 0.6969, 0.349], ["Zr", 0.361, 0.8672, 0.9404], ["Zr", 0.8955, 0.3746, 0.8195], ["O", 0.6657, 0.0053, 0.921], ["O", 0.0451, 0.9043, 0.1835], ["O", 0.9051, 0.6525, 0.4142], ["O", 0.0347, 0.2645, 0.5966], ["O", 0.1275, 0.0666, 0.5776], ["O", 0.9576, 0.6915, 0.1387], ["O", 0.2859, 0.8784, 0.277], ["O", 0.0495, 0.183, 0.3694], ["Zr", 0.6446, 0.8646, 0.0478], ["Si", 0.784, 0.1221, 0.1286], ["O", 0.5174, 0.7717, 0.9457], ["O", 0.5159, 0.657, 0.6138], ["O", 0.5581, 0.2089, 0.7161], ["O", 0.7611, 0.2424, 0.5964], ["O", 0.946, 0.479, 0.6724], ["O", 0.8015, 0.3777, 0.4085], ["Si", 0.2112, 0.8229, 0.3876], ["Zr", 0.8957, 0.4964, 0.5019], ["O", 0.4708, 0.6249, 0.1491], ["O", 0.8042, 0.8404, 0.9729], ["O", 0.7534, 0.038, 0.7019], ["O", 0.6178, 0.6058, 0.3377], ["O", 0.911, 0.0742, 0.5218], ["O", 0.3603, 0.782, 0.7515], ["Zr", 0.6359, 0.9569, 0.338], ["O", 0.7188, 0.3948, 0.1891], ["O", 0.8163, 0.193, 0.2515], ["Zr", 0.8633, 0.0005, 0.885], ["O", 0.4084, 0.0363, 0.8719], ["Zr", 0.8373, 0.6386, 0.9802], ["O", 0.7208, 0.3832, 0.766], ["O", 0.5786, 0.8502, 0.7278], ["O", 0.0248, 0.9332, 0.95], ["O", 0.9883, 0.0057, 0.748], ["O", 0.3886, 0.4278, 0.2374], ["Zr", 0.1017, 0.0432, 0.0808], ["Si", 0.0692, 0.2785, 0.2611], ["Zr", 0.0794, 0.7767, 0.0233], ["Si", 0.6282, 0.3152, 0.1056], ["O", 0.4467, 0.9317, 0.0924], ["Si", 0.6533, 0.3097, 0.6665], ["O", 0.0822, 0.8856, 0.4249], ["O", 0.0891, 0.3446, 0.8006], ["O", 0.2288, 0.7281, 0.9124], ["O", 0.4791, 0.4987, 0.8175], ["O", 0.5576, 0.372, 0.5724], ["Si", 0.8218, 0.3376, 0.2738], ["O", 0.7131, 0.2154, 0.0438], ["Zr", 0.4042, 0.2266, 0.5976], ["O", 0.9183, 0.1924, 0.8421], ["O", 0.3962, 0.2173, 0.4253]]}, "structure_after_r2scan": {"lattice_angstrom": [[11.007, -0.07, -0.063], [-0.07, 11.152, 0.185], [-0.063, 0.185, 11.533]], "sites_fractional": [["O", 0.2375, 0.5771, 0.1838], ["O", 0.983, 0.6893, 0.9134], ["O", 0.301, 0.8159, 0.4986], ["O", 0.2876, 0.0948, 0.1748], ["O", 0.4504, 0.0223, 0.6206], ["O", 0.1276, 0.7964, 0.6985], ["O", 0.9008, 0.076, 0.0495], ["Zr", 0.2205, 0.5196, 0.3536], ["Zr", 0.0258, 0.9019, 0.6036], ["O", 0.7059, 0.0095, 0.1632], ["Zr", 0.1405, 0.4399, 0.6496], ["O", 0.5333, 0.2499, 0.1751], ["O", 0.191, 0.1274, 0.9231], ["Zr", 0.0841, 0.1618, 0.753], ["Zr", 0.5528, 0.6686, 0.7992], ["O", 0.6976, 0.6753, 0.1164], ["Si", 0.2253, 0.7148, 0.7683], ["O", 0.229, 0.9005, 0.052], ["O", 0.0845, 0.4853, 0.4768], ["O", 0.474, 0.0302, 0.2914], ["Si", 0.5944, 0.6711, 0.2173], ["Si", 0.4457, 0.4129, 0.9333], ["Zr", 0.4535, 0.8464, 0.5875], ["O", 0.5772, 0.4049, 0.9988], ["O", 0.0753, 0.2038, 0.1456], ["O", 0.5849, 0.8162, 0.2282], ["Zr", 0.379, 0.2403, 0.2633], ["O", 0.879, 0.461, 0.9592], ["O", 0.7117, 0.637, 0.8556], ["O", 0.8058, 0.8526, 0.3438], ["Si", 0.3718, 0.9744, 0.2027], ["O", 0.8654, 0.8202, 0.5939], ["O", 0.2861, 0.3566, 0.5908], ["O", 0.9694, 0.3795, 0.2476], ["Zr", 0.5349, 0.5395, 0.4943], ["O", 0.2149, 0.5812, 0.7242], ["Si", 0.7714, 0.1068, 0.5658], ["O", 0.3654, 0.5618, 0.4409], ["O", 0.2026, 0.3365, 0.2916], ["Si", 0.3665, 0.5223, 0.1508], ["O", 0.2812, 0.1713, 0.7324], ["O", 0.397, 0.2765, 0.9055], ["O", 0.6828, 0.0728, 0.4609], ["Zr", 0.7566, 0.741, 0.4874], ["Zr", 0.5798, 0.0219, 0.7651], ["Si", 0.0351, 0.156, 0.5071], ["Si", 0.324, 0.1575, 0.8674], ["O", 0.5937, 0.8406, 0.4684], ["O", 0.3508, 0.4598, 0.0274], ["O", 0.7291, 0.567, 0.5464], ["Zr", 0.9671, 0.7787, 0.2911], ["O", 0.1482, 0.6971, 0.3467], ["Zr", 0.3597, 0.8665, 0.9421], ["Zr", 0.8971, 0.374, 0.8202], ["O", 0.6713, 0.0053, 0.9173], ["O", 0.0437, 0.9034, 0.1818], ["O", 0.9007, 0.648, 0.4125], ["O", 0.0317, 0.2653, 0.5954], ["O", 0.1303, 0.0685, 0.5762], ["O", 0.9582, 0.6862, 0.1435], ["O", 0.2907, 0.8792, 0.2802], ["O", 0.0483, 0.1857, 0.3727], ["Zr", 0.6464, 0.8655, 0.0518], ["Si", 0.7899, 0.1251, 0.1229], ["O", 0.5186, 0.7759, 0.9459], ["O", 0.5182, 0.6574, 0.6165], ["O", 0.5553, 0.2067, 0.7167], ["O", 0.7579, 0.2486, 0.5927], ["O", 0.9454, 0.4762, 0.6693], ["O", 0.8034, 0.3726, 0.3988], ["Si", 0.212, 0.8228, 0.388], ["Zr", 0.8913, 0.4885, 0.501], ["O", 0.472, 0.6242, 0.1533], ["O", 0.8059, 0.8377, 0.9789], ["O", 0.746, 0.039, 0.6907], ["O", 0.6178, 0.6134, 0.346], ["O", 0.9086, 0.0764, 0.5232], ["O", 0.3602, 0.7821, 0.7529], ["Zr", 0.6394, 0.9625, 0.3337], ["O", 0.7268, 0.4006, 0.1802], ["O", 0.8213, 0.1943, 0.2428], ["Zr", 0.8667, 0.9992, 0.8851], ["O", 0.4089, 0.0365, 0.8718], ["Zr", 0.8339, 0.6319, 0.9889], ["O", 0.7193, 0.3817, 0.7646], ["O", 0.5818, 0.8491, 0.7263], ["O", 0.0281, 0.9338, 0.9504], ["O", 0.9874, 0.0002, 0.745], ["O", 0.4013, 0.4264, 0.255], ["Zr", 0.1049, 0.0447, 0.0799], ["Si", 0.073, 0.276, 0.2608], ["Zr", 0.0777, 0.7755, 0.0279], ["Si", 0.6346, 0.3204, 0.0992], ["O", 0.4482, 0.9334, 0.0891], ["Si", 0.6511, 0.3099, 0.6671], ["O", 0.0815, 0.8841, 0.4245], ["O", 0.0913, 0.3408, 0.7952], ["O", 0.2242, 0.7304, 0.911], ["O", 0.4609, 0.5098, 0.8291], ["O", 0.5506, 0.373, 0.5767], ["Si", 0.827, 0.3392, 0.2677], ["O", 0.7181, 0.2207, 0.0395], ["Zr", 0.4012, 0.2232, 0.5947], ["O", 0.9173, 0.1877, 0.8377], ["O", 0.4017, 0.2123, 0.4271]]}, "run_times": ["r²SCAN and HSE06 on the channel's crystal in our DFT code (8 atoms): 279 s on 16 vCPUs (AMD EPYC).", "melt, quench and vibrations of the glass with PET-MAD, 6 runs (105 atoms): 1,181 to 1,304 s each on 4 vCPUs (Intel Xeon).", "r²SCAN relaxation of the glass in our DFT code, 6 runs (105 atoms): 92 to 478 s each on 16 vCPUs (AMD EPYC, Intel Xeon).", "levels of the glass in our DFT code, once with HSE06 and twice with dielectric-dependent PBE0, 6 runs (105 atoms): 206 to 408 s each on 16 vCPUs (AMD EPYC, Intel Xeon).", "melt and quench of the insulator on the channel with PET-MAD, 10 runs (250 atoms): 950 to 1,869 s each on 16 vCPUs (AMD EPYC, Intel Xeon).", "r²SCAN relaxation of the stack in our DFT code, 10 runs (250 atoms): 314 to 780 s each on 16 vCPUs (AMD EPYC, Intel Xeon)."]}